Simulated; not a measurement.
{"formula": "Rb2HgPaCl6", "space_group": "R3", "property": "band gap", "method": {"name": "HSE06, without phonons or spin–orbit coupling", "program": "dft", "known_error": "We have no test on such magnets, and in our tests on four magnetic dioxides of actinides HSE06 missed the measured gap by 0.3 eV on average."}, "notes": ["Spin–orbit coupling, which is left out, splits a partly filled f shell, and may change this gap markedly.", "Coordinates of k are in the reciprocal axes of the conventional cell.", "The remaining notes are on the crystal's structure and ground state.", "Few compounds of Pa have been made, so a missing competing phase is likelier than usual.", "A partly filled 5f shell has several states in r²SCAN, and a calculation can end in one that is up to 0.1 eV per atom above the lowest, with another gap and another ranking of the magnetic orders.", "r²SCAN puts the filled 5f levels of protactinium too high and the empty ones too low, so the real gap may be much wider than r²SCAN's, as it was by 1.5 to 2 eV in our tests of three dioxides.", "r²SCAN+rVV10 can choose the wrong magnetic order, or give one to a crystal that really has none."], "caution": "The crystal's structure or ground state is in some doubt; see the notes after the results.", "values": {"band_gap_eV": 3.45, "gap_type": "direct", "valence_top_at": "zone-boundary point k = (0, 0.5, 1)", "conduction_bottom_at": "zone-boundary point k = (0, 0.5, 1)", "least_direct_gap_eV": 3.45, "band_gap_with_spin_orbit_eV": null}, "structure": {"cell": {"a": 8.037, "c": 21.002}, "sites": [["Rb", "3a", 0, 0, 0], ["Rb", "3a", 0, 0, 0.4706], ["Hg", "3a", 0, 0, 0.1805], ["Pa", "3a", 0, 0, 0.6706], ["Cl", "9b", 0.02, 0.7469, 0.5948], ["Cl", "9b", 0.0581, 0.3934, 0.4076]], "relaxed_in": "r²SCAN+rVV10", "starting_structure": "a calculated one from the Alexandria database"}, "ground_state": {"method": "r²SCAN+rVV10", "program": "dft", "energy_above_hull_meV_per_atom": 100, "band_gap_eV": 1.35, "band_gap_with_spin_orbit_eV": 1.09, "magnetic_order": "ferromagnetic", "kind_of_order_is_decided_in_this_method": false}, "notes_on_the_results": {"notes": ["Both edges belong to the majority spin.", "The valence bands are as high at the zone-boundary point k = (0, 0, 1.5), to within 0.01 eV.", "HSE06 with spin–orbit coupling isn't set up here for magnets. The change that the coupling makes in r²SCAN+rVV10 would leave a gap of 3.19 eV, but what it does to this partly filled shell there needn't hold in HSE06.", "The remaining notes are on the crystal's structure and ground state.", "The ground state's moments on protactinium are the spins alone, without the orbital moments that spin–orbit coupling brings. The real moments on protactinium, and their order, may be quite different, or they may vanish.", "The magnetic order is undecided, since the lowest states are too close to rank with confidence. The spins lie 8.0 Å or more apart and hardly couple, so they would be paramagnetic at all but the lowest temperatures."]}, "run_times": {"this_property": ["HSE06 single point with band energies, 2 runs (10 atoms, 25 k-points, bands at 3 k-points, spin-polarised): 2.1 to 2.8 min each on 16 vCPUs (Intel Xeon).", "PBEsol+U single point, 2 runs (10 atoms, 2×2×2 k-mesh, spin-polarised): 17 to 21 s each on 4 vCPUs (Intel Xeon).", "PBEsol+U search for the lowest filling of the orbitals (10 atoms, 2×2×2 k-mesh, spin-polarised, light settings): 15 s on 4 vCPUs (Intel Xeon).", "Together these used 82 vCPU-minutes."]}}